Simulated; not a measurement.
{"title": "A matched pair for the selective deposition of ZnO: ZnEt₂, with SiMe₃(NMe₂) as the inhibitor, on TiN(100) and on HfO₂", "precursor": "ZnEt₂ [diethylzinc]", "inhibitor": "SiMe₃(NMe₂) [(dimethylamino)trimethylsilane]", "co-reactant": "H₂O [water]", "series": ["Selective deposition: each precursor, after SiMe₃(NMe₂) [(dimethylamino)trimethylsilane], on two surfaces. The first is bare TiN(100), and the second is amorphous HfO₂ with 6.7 OH per nm²"], "method": "Plane-wave PAW DFT, on periodic slabs. Learned potentials quenched any glass and proposed the poses and paths, and r²SCAN+rVV10 refined the lowest, so it gives the structures, bond lengths and charges. The other functionals' energies are single points on those structures, with hybrids only where the slab has a gap. A lower pose or path may exist, and only a few sorts of first reaction were searched. On a layer those were up to three sorts at what is left of the surface, and one attack on the inhibitor.", "known_errors": "Such calculations failed our test of whether they predict a measured selectivity. A kinetic rule, which we fixed beforehand, turned their energies into a call of growth on one surface, on the other, or with no selectivity. It was right for 22 of 50 published cases (44%), where always saying “no selectivity” is right for 25. Of the 25 selective cases it got 6 and had 3 backwards, and it called 9 of the other 25 selective. Where all the functionals agreed it was right for 19 of 38. On 24 further cases it got 11, as does that same guess. This tests the slabs, the energies and that rule together, and says nothing of any one energy's accuracy. The simpler comparisons of rates that are given here weren't tested themselves, and neither they nor the methods' agreement should be read as a forecast of whether or where a film grows. Each surface is one small, ideal patch, which is taken to stay as it is. A rate is that of the most reactive site that was found, however scarce, so a face with few such sites can seem as reactive as one with many. Steps, grain boundaries, dirt, later reactions, the precursor's decomposition in the gas and the growth of nuclei are left out, so a ratio of first steps' rates isn't a film's selectivity. This method's transition states missed our check against measurements: r²SCAN+rVV10 put 18 of 19, mostly of small molecules on silicon and metals, lower against the gas than experiments do, and was off by 0.38 eV on average (76% of their mean size, or 3.7 decades in a rate at 250 °C), and rev-vdW-DF2 by 0.30 eV (59%). A second check judged r²SCAN+rVV10's mean errors by pass marks that we fixed beforehand. Its measurements are mostly of small molecules, and its desorptions mostly of weakly bound ones, near 200 K. The 55 free-energy barriers to desorption from metals were 22% off, mostly too high, which passes, but is no better than guessing one value for all (rev-vdW-DF2 was 30% off, mostly too low, and misses). Without Au and Ag r²SCAN+rVV10's error is 32%, which would miss. The 31 on bare oxides and graphite were 18% off, which passes (rev-vdW-DF2 was 29% off, and misses). The 20 prefactors of desorption were 1.5 decades off, mostly too high, which only just passes, but is no better than guessing one value for all. The 16 free-energy barriers to a first reaction on metals were 26% off, mostly too low, which misses (rev-vdW-DF2 was 26% off, mostly too low, and misses). The 14 free-energy barriers to a layer's decomposition on metals were 51% off, mostly too high, which misses, and is no better than guessing one value for all (rev-vdW-DF2 was 50% off, and misses). The worst was four times too high, in a perfect layer that left its fragments no free site, and 3 more layers gave no value. The 10 chances that a precursor reacts at a collision were 4.2 decades off, too high in 8, which misses, and is no better than guessing one value for all (rev-vdW-DF2 was 4.0 decades off, too high in 8, and misses). About half of those references are our estimates from the dose that saturates a face, whereas the calculation is for its best site. The 12 chances that H₂ or CH₄ reacts at a collision with a metal were 1.6 decades off, too high in 12, which passes (rev-vdW-DF2 was 1.0 decades off, too high in 10, and passes). The 43 full layers' densities were 27% off, which misses. On metals the outcome was right for 42 of 43 molecules that react on heating, and 18 of 27 that leave whole, which misses. Another 5 of its slowest cases hadn't ended. No rate was checked for a precursor of Mo, Ru or Hf, on a native oxide, or for any precursor on a layer. ", "definitions": "Energies are electronic ones, in eV, with no zero-point term. A binding energy, a top and a reaction energy count from the surface and the molecule apart, and are negative where they lie lower. A reaction's top is its highest saddle, or what stands in for one, and its products may lie higher still. Its barrier is that top above the whole molecule's bound state, as it's given. No barrier was searched between that state and the gas or a path's start, so the desorption barrier is taken as the binding's size. A reaction's values are those of the site where its path was followed, and its product may lie lower at another. A table of the fastest reaction's rates takes each method's own fastest at each temperature. But on a layer each reaction's way in from the gas was followed too, and gives the top where it's the harder step. A layer's loss counts from the intact layer, with any co-reactant apart. It's that of one of the better-held molecules, so a weaker one may go sooner, and the last ones later. A method that has no value for it is given r²SCAN+rVV10's in the fates. Those and the uptakes are a freshly dosed layer's, before any co-reactant. A star marks what is bound to the surface, and ·H a molecule or ligand that has taken up a hydrogen.", "rates": {"about": "Rates are by transition-state theory, from each named method's energies on r²SCAN+rVV10's structures, with a value for each temperature. The spread is the range of the methods' logarithms. rev-vdW-DF2 and optB88-vdW are close kin, so their agreement shows little. Gases are ideal, with their translation, rigid rotation, symmetry number and spin. Calculated vibrations are r²SCAN+rVV10's harmonic ones, of the whole molecule and of the surface's light atoms that it engages. A small imaginary one counts as real, and any under 50 cm⁻¹ is raised to that. Estimated vibrations come from a rule of ours, which turns a gas's rigid motions into soft vibrations and is fitted to calculated ones, so their prefactors are only typical ones. On 919 calculated states, most of them outside that fit, it misses the free energy's thermal part by 12% on average (about 13-fold in a rate at 280 °C), and by far more with bulky ligands, so it's shifted to match a like calculated state where there is one. For a bulky precursor that is bonded or reacting on an insulator's layer, that shift instead comes from fits of ours to how tightly its structure is held, made on about 4,000 calculated states. With each face left out in turn, they miss those states' thermal part by 5% on average (about threefold in a rate at 250 °C). They're less sure in the most crowded states, and at a top that is no saddle. Every site is taken to cover 0.2 nm², to match the calculated one, to ignore its neighbours and to trap each molecule that strikes it while it's empty. Desorption follows from that by detailed balance. “At once” marks a constant over kT/h, about 10¹³ s⁻¹, where this theory fails and no spread is given. A reaction's rate is how fast an unreacted site is converted for good, if that were its only reaction. A product can fall back until its by-product leaves, or until a further step uses it up, which is assumed to take a second. Only the time that a site spends unreacted is counted, so a rate can exceed that step's. A layer's group that leaves as a molecule counts as lost only once it's in the gas. An H atom that splits off an arriving molecule on a metal is assumed not to return. The rate includes the wait for a molecule, so it can't exceed the collisions, and methods that all reach that limit may still differ on the barrier. Tunnelling, other conformers and a weakly bound molecule's free gliding are left out, so the spread isn't the whole error. These are single steps on an ideal face, and not rates of growth.", "celsius": [150, 250, 350], "pressures_Pa": {"precursor": 10, "inhibitor": 100, "co-reactant": 100}}, "surfaces": {"TiN(100)": {"is": "bare TiN(100)", "work_function_eV": {"r²SCAN+rVV10": 2.79}}, "HfO₂": {"is": "amorphous HfO₂ with 6.7 OH per nm²", "note": "This is one patch of 1.2 nm² of one glass, whose sites differ from each other and from other patches'.", "slab's_band_edges_from_the_vacuum_eV": {"r²SCAN+rVV10": {"highest_filled": -5.69, "lowest_empty": -1.4}, "HSE06-D3(BJ)": {"highest_filled": -6.39, "lowest_empty": -1.07}}}}, "precursor_on_the_clean_surfaces": {"TiN(100)": {"cell": "1.16 nm², 104 atoms before the gas, 3×3 k-points and 510 eV", "whole_molecule": {"held_by": "1 bond between its Zn and the face's N", "shortest_distances_Å": {"its Zn to the face's N": 2.07}, "its_most_stretched_bond": "Zn–C, by 4%", "bader_charge_of_the_bound_molecule_e": -0.17, "binding_energy_eV": {"r²SCAN+rVV10": -1.28, "rev-vdW-DF2": -0.91, "optB88-vdW": -1.04, "spread": "0.37 eV (29%)"}, "vibrations": "calculated", "desorption": {"log10_prefactor_per_second_at_250_C": 17.3, "log10_rate_constant_per_second": {"r²SCAN+rVV10": [3.1, 5.9, 7.7], "rev-vdW-DF2": [7.4, 9.3, 10.6], "optB88-vdW": [6.0, 8.1, 9.6], "spread": [4.3, 3.4, 2.9]}}}, "fastest_reaction_by_r²SCAN+rVV10_at_250_C": {"equation": "ZnEt₂ → C₄H₉Zn* + H*, by C–H scission, on the face's metal atoms", "doubts": ["Some of these results are doubtful; see the notes after them."], "sort": "scission of one of its C–H bonds on the face's metal atoms", "lengths_at_its_top_Å": {"C–H, parting": 1.79}, "bader_charge_of_the_gas's_atoms_at_its_end_e": -0.98, "barrier_eV": {"r²SCAN+rVV10": 1.79, "rev-vdW-DF2": 1.77, "optB88-vdW": 1.76, "spread": "0.03 eV (2%)"}, "top_eV": {"r²SCAN+rVV10": 0.51, "rev-vdW-DF2": 0.86, "optB88-vdW": 0.72, "spread": "0.35 eV (69%)"}, "reaction_energy_eV": {"r²SCAN+rVV10": -0.32, "rev-vdW-DF2": 0.19, "optB88-vdW": -0.06, "spread": "0.51 eV (159%)"}, "vibrations": "calculated", "log10_prefactor_per_second_at_250_C": 12.7, "notes_on_the_results": {"doubts": ["By r²SCAN+rVV10 at 250 °C its H could return within a second, so its rate holds only if that H is carried off."]}}, "log10_rate_of_the_fastest_reaction_per_site_per_second": {"r²SCAN+rVV10": [-6.3, -4.6, -4.0], "rev-vdW-DF2": [-8.0, -6.8], "optB88-vdW": [-6.9, -6.6, -5.6]}, "other_reactions": [{"equation": "ZnEt₂ → ZnEt* + Et*", "doubts": ["Some of these results are doubtful; see the notes after them."], "r²SCAN+rVV10": {"top_eV": -0.61, "reaction_energy_eV": -0.72}, "notes_on_the_results": {"doubts": ["At 250 °C its product mostly falls back.", "Its top is a saddle that a separate search of ours found, and wasn't converged again here."]}}, {"equation": "ZnEt₂ → C₄H₉Zn* + H*, by C–H scission, with the H going to the face's N", "doubts": ["Some of these results are doubtful; see the notes after them."], "r²SCAN+rVV10": {"top_eV": 0.15, "reaction_energy_eV": 0.14}, "notes_on_the_results": {"doubts": ["At 250 °C its product mostly falls back.", "Its product is only a shoulder just past the saddle, and no settled form of it was found."]}}]}, "HfO₂": {"cell": "1.19 nm², 105 atoms before the gas, 1×1 k-points and 540 eV", "whole_molecule": {"held_by": "1 bond between its Zn and the face's Hf", "shortest_distances_Å": {"its Zn to the face's Hf": 3.29}, "bader_charge_of_the_bound_molecule_e": -0.04, "binding_energy_eV": {"r²SCAN+rVV10": -1.06, "rev-vdW-DF2": -0.75, "optB88-vdW": -1.0, "HSE06-D3(BJ)": -1.16, "ωB97M-V": -1.09, "spread": "0.41 eV (39%)"}, "vibrations": "calculated", "desorption": {"log10_prefactor_per_second_at_250_C": 17.2, "log10_rate_constant_per_second": {"r²SCAN+rVV10": [5.5, 7.8, 9.3], "rev-vdW-DF2": [9.3, 10.9, 11.9], "optB88-vdW": [6.3, 8.4, 9.8], "HSE06-D3(BJ)": [4.4, 6.9, 8.5], "ωB97M-V": [5.2, 7.5, 9.1], "spread": [4.9, 4.0, 3.4]}}}, "fastest_reaction_by_r²SCAN+rVV10_at_250_C": {"equation": "O–H* + ZnEt₂ → O–ZnEt* + C₂H₆", "sort": "exchange of its Et with the face's O–H", "lengths_at_its_top_Å": {"O–H, parting": 1.21, "Zn–C, parting": 2.11, "H–C, forming": 1.45, "Zn–O, forming": 2.64}, "barrier_eV": {"r²SCAN+rVV10": 0.61, "rev-vdW-DF2": 0.57, "optB88-vdW": 0.7, "HSE06-D3(BJ)": 0.71, "ωB97M-V": 0.83, "spread": "0.26 eV (43%)"}, "top_eV": {"r²SCAN+rVV10": -0.45, "rev-vdW-DF2": -0.18, "optB88-vdW": -0.31, "HSE06-D3(BJ)": -0.46, "ωB97M-V": -0.27, "spread": "0.28 eV (62%)"}, "reaction_energy_with_the_by_product_in_the_gas_eV": {"r²SCAN+rVV10": -1.92, "rev-vdW-DF2": -1.64, "optB88-vdW": -1.78, "HSE06-D3(BJ)": -1.97, "ωB97M-V": -1.89, "spread": "0.33 eV (17%)"}, "the_same_with_the_product_settled_to_a_lower_form_which_the_rates_do_not_use_eV": {"r²SCAN+rVV10": -2.03, "rev-vdW-DF2": -1.72, "optB88-vdW": -1.88, "HSE06-D3(BJ)": -2.07, "ωB97M-V": -2.01, "spread": "0.35 eV (17%)"}, "desorption_barrier_of_the_by_product_eV": {"r²SCAN+rVV10": 0.31, "rev-vdW-DF2": 0.23, "optB88-vdW": 0.3, "HSE06-D3(BJ)": 0.31, "ωB97M-V": 0.33, "spread": "0.10 eV (32%)"}, "vibrations": "calculated", "log10_prefactor_per_second_at_250_C": 12.0}, "log10_rate_of_the_fastest_reaction_per_site_per_second": {"r²SCAN+rVV10": [4.2, 3.5, 2.8], "rev-vdW-DF2": [1.4, 0.9, 0.6], "optB88-vdW": [2.9, 2.1, 1.6], "HSE06-D3(BJ)": [4.1, 3.5, 2.8], "ωB97M-V": [2.4, 1.8, 1.3], "spread": [2.8, 2.6, 2.2]}, "other_reactions": [{"equation": "ZnEt₂ → ZnEt* + Et*", "doubts": ["Some of these results are doubtful; see the notes after them."], "r²SCAN+rVV10": {"top_eV": -0.54, "reaction_energy_eV": -0.72}, "notes_on_the_results": {"doubts": ["At 250 °C its product mostly falls back.", "Its reaction energy is that of a lower form of the product, to which no way was calculated."]}}]}}, "inhibitor_on_the_clean_surfaces": {"TiN(100)": {"cell": "1.16 nm², 104 atoms before the gas, 3×3 k-points and 510 eV", "whole_molecule": {"held_by": "1 bond between its N and the face's Ti", "shortest_distances_Å": {"its N to the face's Ti": 2.53}, "its_most_stretched_bond": "Si–N, by 3%", "bader_charge_of_the_bound_molecule_e": -0.07, "binding_energy_eV": {"r²SCAN+rVV10": -1.21, "rev-vdW-DF2": -0.98, "optB88-vdW": -1.16, "spread": "0.23 eV (19%)"}, "vibrations": "calculated", "desorption": {"log10_prefactor_per_second_at_250_C": 19.3, "log10_rate_constant_per_second": {"r²SCAN+rVV10": [6.1, 8.7, 10.4], "rev-vdW-DF2": [8.9, 10.9, 12.2], "optB88-vdW": [6.8, 9.2, 10.8], "spread": [2.8, 2.2, 1.8]}}}, "fastest_reaction_by_r²SCAN+rVV10_at_250_C": {"equation": "SiMe₃(NMe₂) → C₅H₁₄NSi* + H*, by C–H scission, on the face's metal atoms", "doubts": ["Some of these results are doubtful; see the notes after them."], "sort": "scission of one of its C–H bonds on the face's metal atoms", "lengths_at_its_top_Å": {"C–H, parting": 1.67}, "bader_charge_of_the_gas's_atoms_at_its_end_e": -1.1, "barrier_eV": {"r²SCAN+rVV10": 1.55, "rev-vdW-DF2": 1.55, "optB88-vdW": 1.56, "spread": "0.01 eV (1%)"}, "top_eV": {"r²SCAN+rVV10": 0.33, "rev-vdW-DF2": 0.57, "optB88-vdW": 0.41, "spread": "0.24 eV (73%)"}, "vibrations": "calculated", "log10_prefactor_per_second_at_250_C": 12.3, "notes_on_the_results": {"doubts": ["By r²SCAN+rVV10 at 250 °C its H could return within a second, so its rate holds only if that H is carried off."]}}, "log10_rate_of_the_fastest_reaction_per_site_per_second": {"r²SCAN+rVV10": [-4.5, -4.0], "rev-vdW-DF2": [-7.8, -6.7, -5.9], "optB88-vdW": [-5.9, -4.6]}, "other_reactions": [{"equation": "SiMe₃(NMe₂) → C₅H₁₄NSi* + H*, by C–H scission, with the H going to the face's N", "r²SCAN+rVV10": {"top_eV": -0.11}, "notes_on_the_results": {"doubts": ["At 250 °C its product mostly falls back."]}}, {"equation": "SiMe₃(NMe₂) → SiMe₃* + NMe₂*", "r²SCAN+rVV10": {"top_eV": 0.04}, "notes_on_the_results": {"doubts": ["At 250 °C its product mostly falls back."]}}]}, "HfO₂": {"cell": "1.19 nm², 105 atoms before the gas, 1×1 k-points and 540 eV", "whole_molecule": {"held_by": "1 bond between its N and the face's Hf", "shortest_distances_Å": {"its N to the face's Hf": 2.73}, "its_most_stretched_bond": "Si–N, by 4%", "bader_charge_of_the_bound_molecule_e": 0.02, "binding_energy_eV": {"r²SCAN+rVV10": -1.17, "rev-vdW-DF2": -0.89, "optB88-vdW": -1.18, "HSE06-D3(BJ)": -1.27, "ωB97M-V": -1.31, "spread": "0.42 eV (36%)"}, "vibrations": "calculated", "desorption": {"log10_prefactor_per_second_at_250_C": 19.3, "log10_rate_constant_per_second": {"r²SCAN+rVV10": [6.9, 9.3, 10.9], "rev-vdW-DF2": [10.4, 12.1, "at once"], "optB88-vdW": [6.9, 9.3, 10.9], "HSE06-D3(BJ)": [5.8, 8.4, 10.1], "ωB97M-V": [5.3, 8.0, 9.8], "spread": [5.1, 4.1, null]}}}, "fastest_reaction_by_r²SCAN+rVV10_at_250_C": {"equation": "O–H* + SiMe₃(NMe₂) → O–SiMe₃* + HNMe₂", "sort": "exchange of its NMe₂ with the face's O–H", "lengths_at_its_top_Å": {"O–H, parting": 1.67, "H–N, forming": 1.04, "Si–O, forming": 1.85}, "barrier_eV": {"r²SCAN+rVV10": 0.76, "rev-vdW-DF2": 0.59, "optB88-vdW": 0.73, "HSE06-D3(BJ)": 0.84, "ωB97M-V": 0.98, "spread": "0.39 eV (51%)"}, "top_eV": {"r²SCAN+rVV10": -0.41, "rev-vdW-DF2": -0.29, "optB88-vdW": -0.45, "HSE06-D3(BJ)": -0.43, "ωB97M-V": -0.33, "spread": "0.16 eV (39%)"}, "reaction_energy_with_the_by_product_in_the_gas_eV": {"r²SCAN+rVV10": -0.96, "rev-vdW-DF2": -0.85, "optB88-vdW": -0.94, "HSE06-D3(BJ)": -1.02, "ωB97M-V": -0.95, "spread": "0.17 eV (18%)"}, "desorption_barrier_of_the_by_product_eV": {"r²SCAN+rVV10": 0.95, "rev-vdW-DF2": 0.84, "optB88-vdW": 1.01, "HSE06-D3(BJ)": 0.97, "ωB97M-V": 0.93, "spread": "0.17 eV (18%)"}, "vibrations": "calculated", "log10_prefactor_per_second_at_250_C": 11.8}, "log10_rate_of_the_fastest_reaction_per_site_per_second": {"r²SCAN+rVV10": [1.0, 0.4, -0.1], "rev-vdW-DF2": [-0.4, -0.8, -1.0], "optB88-vdW": [1.5, 0.7, 0.2], "HSE06-D3(BJ)": [1.0, 0.5, 0.0], "ωB97M-V": [-0.3, -0.4, -0.8], "spread": [1.9, 1.5, 1.2]}, "other_reactions": [{"equation": "SiMe₃(NMe₂) → SiMe₃* + NMe₂*, with further changes of bonds", "doubts": ["Some of these results are doubtful; see the notes after them."], "r²SCAN+rVV10": {"top_eV": 0.26}, "notes_on_the_results": {"doubts": ["Bonds other than its own changed too, and the energies include that.", "Its reaction energy is that of a lower form of the product, to which no way was calculated."]}}]}}, "inhibitor_layers": {"TiN(100)": {"form": "a layer of SiC₅H₁₄N from SiMe₃(NMe₂), held by C–Ti and N–Ti bonds (SiMe₃(NMe₂) → SiC₅H₁₄N* + ½ H₂)", "doubts": ["Some of these results are doubtful; see the notes after them."], "molecules_in_the_cell": 4, "molecules_per_nm2": 2.2, "height_Å": 5.5, "bonds_to_the_face": {"C–Ti": {"for_each_molecule": 1.0, "mean_Å": 2.22}, "N–Ti": {"for_each_molecule": 1.0, "mean_Å": 2.41}}, "share_of_the_face_hidden_from_above": 0.92, "widest_opening_from_above_Å": 1.5, "widest_opening_with_one_missing_Å": 5.3, "energy_of_adding_the_first_eV": {"r²SCAN+rVV10": -0.99, "rev-vdW-DF2": -0.67, "optB88-vdW": -0.88, "spread": "0.32 eV (32%)"}, "notes_on_the_results": {"doubts": ["By r²SCAN+rVV10 this form wouldn't be taken up in 100 s at 100 Pa and then stay for a second, between 100 and 300 °C, so the layer may not form.", "The program warned of the cell with 1 molecule (density in vacuum).", "The program warned of the cell with 2 molecules (density in vacuum).", "The program warned of the cell with 3 molecules (density in vacuum).", "The program warned of the cell with 4 molecules (density in vacuum).", "The program warned of the cell with 5 molecules (density in vacuum).", "The program warned of the layer with a hole (density in vacuum)."]}}, "HfO₂": {"height_Å": 3.5, "bonds_to_the_face": {"Si–O": {"for_each_molecule": 1.0, "mean_Å": 1.66}}, "share_of_the_face_hidden_from_above": 0.76, "widest_opening_from_above_Å": 3.5, "widest_opening_with_one_missing_Å": 5.1, "face's_protons_left_in_the_cell": {"O–H": 5}, "energy_of_adding_the_first_eV": {"r²SCAN+rVV10": -1.02, "rev-vdW-DF2": -0.89, "optB88-vdW": -1.01, "HSE06-D3(BJ)": -1.08, "ωB97M-V": -1.03, "spread": "0.19 eV (19%)"}, "loss_by_heat": {"equation": "C₃H₉OSi* + H* → C₃H₁₀OSi", "top_eV": {"r²SCAN+rVV10": 0.8, "rev-vdW-DF2": 0.73, "optB88-vdW": 0.74, "HSE06-D3(BJ)": 0.8, "ωB97M-V": 0.88, "spread": "0.15 eV (19%)"}, "note": "In r²SCAN+rVV10 its top is crossed far faster than this, and the rate is set by the escape of what leaves.", "reaction_energy_with_the_by_product_adsorbed_eV": {"r²SCAN+rVV10": 0.79, "rev-vdW-DF2": 0.72, "optB88-vdW": 0.72, "HSE06-D3(BJ)": 0.78, "ωB97M-V": 0.82, "spread": "0.10 eV (13%)"}, "reaction_energy_with_the_by_product_in_the_gas_eV": {"r²SCAN+rVV10": 2.28, "rev-vdW-DF2": 2.02, "optB88-vdW": 2.25, "HSE06-D3(BJ)": 2.31, "ωB97M-V": 2.36, "spread": "0.34 eV (15%)"}, "vibrations": "calculated", "log10_rate_per_molecule_per_second": {"r²SCAN+rVV10": [-7.8, -2.8, 0.5], "rev-vdW-DF2": [-4.7, -0.3, 2.6], "optB88-vdW": [-7.4, 0.8], "HSE06-D3(BJ)": [-8.2, -3.1, 0.3], "ωB97M-V": [-8.7, -3.6, -0.1]}}, "loss_by_H₂O": {"equation": "C₃H₉OSi* + H₂O → C₃H₁₀OSi + OH*", "top_eV": {"r²SCAN+rVV10": 0.07, "rev-vdW-DF2": 0.14, "optB88-vdW": 0.12, "HSE06-D3(BJ)": 0.21, "ωB97M-V": 0.15, "spread": "0.14 eV"}, "reaction_energy_with_the_by_product_in_the_gas_eV": {"r²SCAN+rVV10": 0.47, "rev-vdW-DF2": 0.45, "optB88-vdW": 0.6, "HSE06-D3(BJ)": 0.62, "ωB97M-V": 0.55, "spread": "0.17 eV (36%)"}, "vibrations": "calculated", "log10_rate_per_molecule_per_second": {"r²SCAN+rVV10": [0.6, 1.0, 1.1], "rev-vdW-DF2": [0.1, 0.3, 0.5], "optB88-vdW": [0.1, 0.5, 0.7], "HSE06-D3(BJ)": [-0.7, -0.3, 0.0], "ωB97M-V": [-0.4, 0.3, 0.5], "spread": [1.3, 1.3, 1.1]}}}}, "precursor_on_a_full_layer": {"TiN(100)": "It wasn't calculated, since this layer isn't shown to stay at any of these temperatures, by any of the methods.", "HfO₂": {"note": "These take the layer as given, though r²SCAN+rVV10 doesn't show it to stay at 350 °C.", "cell": "1.19 nm², with 141 atoms in the slab and its layer, 1×1 k-points and a cutoff of 540 eV", "not_searched": ["The clean face's reaction ZnEt₂ → ZnEt* + Et* wasn't searched here."], "whole_molecule": {"held_by": "no bond or hydrogen bond, going by distances", "shortest_distances_Å": {"its Zn to an inhibitor's H": 2.57}, "height_of_its_Zn_above_the_undisturbed_layer's_highest_heavy_atom_Å": -0.3, "bader_charge_of_the_bound_molecule_e": -0.01, "binding_energy_eV": {"r²SCAN+rVV10": -0.65, "rev-vdW-DF2": -0.46, "optB88-vdW": -0.71, "HSE06-D3(BJ)": -0.66, "ωB97M-V": -0.68, "spread": "0.25 eV (38%)"}, "vibrations": "estimated", "desorption": {"log10_prefactor_per_second_at_250_C": 17.0, "log10_rate_constant_per_second": {"r²SCAN+rVV10": [10.6, 11.8, 12.6], "rev-vdW-DF2": [12.8, "at once", "at once"], "optB88-vdW": [9.8, 11.2, 12.1], "HSE06-D3(BJ)": [10.4, 11.7, 12.5], "ωB97M-V": [10.2, 11.5, 12.4], "spread": [3.0, null, null]}}}, "fastest_reaction_by_r²SCAN+rVV10_at_250_C": {"equation": "O–H* + ZnEt₂ → O–ZnEt* + C₂H₆", "sort": "exchange of its Et with the face's O–H", "lengths_at_its_top_Å": {"O–H, parting": 1.14, "Zn–C, parting": 2.14, "H–C, forming": 1.51, "Zn–O, forming": 2.75}, "barrier_eV": {"r²SCAN+rVV10": 0.56, "rev-vdW-DF2": 0.72, "optB88-vdW": 0.68, "HSE06-D3(BJ)": 0.57, "ωB97M-V": 0.66, "spread": "0.16 eV (29%)"}, "top_eV": {"r²SCAN+rVV10": -0.1, "rev-vdW-DF2": 0.26, "optB88-vdW": -0.03, "HSE06-D3(BJ)": -0.09, "ωB97M-V": -0.03, "spread": "0.36 eV (360%)"}, "reaction_energy_with_the_by_product_in_the_gas_eV": {"r²SCAN+rVV10": -1.65, "rev-vdW-DF2": -1.38, "optB88-vdW": -1.6, "HSE06-D3(BJ)": -1.67, "ωB97M-V": -1.67, "spread": "0.29 eV (18%)"}, "desorption_barrier_of_the_by_product_eV": {"r²SCAN+rVV10": 0.22, "rev-vdW-DF2": 0.19, "optB88-vdW": 0.29, "HSE06-D3(BJ)": 0.23, "ωB97M-V": 0.25, "spread": "0.10 eV (45%)"}, "vibrations": "calculated and estimated", "log10_prefactor_per_second_at_250_C": 11.0}, "log10_rate_of_the_fastest_reaction_per_site_per_second": {"r²SCAN+rVV10": [-0.4, -0.7, -0.9], "rev-vdW-DF2": [-4.6, -4.1, -3.7], "optB88-vdW": [-1.2, -1.3, -1.4], "HSE06-D3(BJ)": [-0.4, -0.7, -0.9], "ωB97M-V": [-1.2, -1.4, -1.4], "spread": [4.2, 3.4, 2.8]}, "other_reactions": [{"equation": "O–[C₃H₉Si]* + ZnEt₂ → O–ZnEt* + [C₃H₉Si]Et, where the inhibitor's group is in square brackets", "doubts": ["Some of these results are doubtful; see the notes after them."], "r²SCAN+rVV10": {"top_eV": 1.52, "reaction_energy_with_the_by_product_in_the_gas_eV": -0.02}, "notes_on_the_results": {"doubts": ["Other bonds changed too, or an inhibitor was pushed up, and the energies include that."]}}]}}, "precursor_on_a_layer_with_one_molecule_missing": {"TiN(100)": "It wasn't calculated, since this layer isn't shown to stay at any of these temperatures, by any of the methods.", "HfO₂": {"note": "These take the layer as given, though r²SCAN+rVV10 doesn't show it to stay at 350 °C.", "cell": "1.19 nm², with 129 atoms in the slab and its layer, 1×1 k-points and a cutoff of 540 eV", "not_searched": ["The clean face's reaction ZnEt₂ → ZnEt* + Et* wasn't searched here."], "whole_molecule": {"held_by": "bonding of its Zn to the face's O", "shortest_distances_Å": {"its Zn to the face's O": 2.16}, "height_of_its_Zn_above_the_undisturbed_layer's_highest_heavy_atom_Å": -2.8, "bader_charge_of_the_bound_molecule_e": -0.04, "binding_energy_eV": {"r²SCAN+rVV10": -0.98, "rev-vdW-DF2": -0.72, "optB88-vdW": -0.98, "HSE06-D3(BJ)": -1.13, "ωB97M-V": -1.04, "spread": "0.41 eV (42%)"}, "vibrations": "estimated", "desorption": {"log10_prefactor_per_second_at_250_C": 17.4, "log10_rate_constant_per_second": {"r²SCAN+rVV10": [7.0, 9.0, 10.3], "rev-vdW-DF2": [10.1, 11.5, 12.5], "optB88-vdW": [7.1, 9.1, 10.4], "HSE06-D3(BJ)": [5.3, 7.6, 9.2], "ωB97M-V": [6.4, 8.5, 9.9], "spread": [4.8, 3.9, 3.3]}}}, "fastest_reaction_by_r²SCAN+rVV10_at_250_C": {"equation": "O–H* + ZnEt₂ → O–ZnEt* + C₂H₆", "sort": "exchange of its Et with the face's O–H", "lengths_at_its_top_Å": {"O–H, parting": 1.23, "Zn–C, parting": 2.12, "H–C, forming": 1.43, "Zn–O, forming": 2.79}, "barrier_eV": {"r²SCAN+rVV10": 0.27, "rev-vdW-DF2": 0.31, "optB88-vdW": 0.31, "HSE06-D3(BJ)": 0.36, "ωB97M-V": 0.48, "spread": "0.21 eV (78%)"}, "top_eV": {"r²SCAN+rVV10": -0.71, "rev-vdW-DF2": -0.41, "optB88-vdW": -0.66, "HSE06-D3(BJ)": -0.77, "ωB97M-V": -0.56, "spread": "0.36 eV (51%)"}, "reaction_energy_with_the_by_product_in_the_gas_eV": {"r²SCAN+rVV10": -1.81, "rev-vdW-DF2": -1.57, "optB88-vdW": -1.78, "HSE06-D3(BJ)": -1.91, "ωB97M-V": -1.84, "spread": "0.34 eV (19%)"}, "desorption_barrier_of_the_by_product_eV": {"r²SCAN+rVV10": 0.41, "rev-vdW-DF2": 0.31, "optB88-vdW": 0.45, "HSE06-D3(BJ)": 0.41, "ωB97M-V": 0.42, "spread": "0.14 eV (34%)"}, "vibrations": "calculated and estimated", "log10_prefactor_per_second_at_250_C": 12.6}, "log10_rate_of_the_fastest_reaction_per_site_per_second": {"r²SCAN+rVV10": [4.4, 4.3, 4.2], "rev-vdW-DF2": [4.1, 3.4, 2.8], "optB88-vdW": [4.4, 4.3, 4.2], "HSE06-D3(BJ)": [4.4, 4.3, 4.3], "ωB97M-V": [4.4, 4.2, 3.8], "spread": [0.3, 0.9, 1.5]}, "other_reactions": [{"equation": "O–[C₃H₉Si]* + ZnEt₂ → O–ZnEt* + [C₃H₉Si]Et, where the inhibitor's group is in square brackets", "r²SCAN+rVV10": {"top_eV": 1.06, "reaction_energy_with_the_by_product_in_the_gas_eV": 0.06}}]}}, "comparison": {"about": "These are calculated steps on ideal slabs, and no forecast of whether or where a film grows, even where the methods agree. A rule that we built on such steps called 22 of 50 published cases of selective deposition rightly (44%), where always saying “no selectivity” gets 25. What follows comes from the same states as the rates above. The precursor's uptake is how often an empty site gains it for at least a second. Where the bound molecule stays that long, every collision is assumed to count, less any that a calculated saddle before that state turns back. Otherwise it's the collisions times the chance of its likeliest reaction that leaves its central atom there. It has a range where a product can fall back or carry that atom off, or where the whole molecule, if it ignored its neighbours, would fill most sites but leaves within a second, as the further step that uses that state up takes a second or no time. Where r²SCAN+rVV10 has a by-product leave within that second, its calculated exit is the further step, and gives no range. By our own criterion the inhibitor stays where a lone molecule takes the layer's form within 100 s at 100 Pa, and then can't return to the gas within a second. A form that loses an H to a metal, or an acidic one to a bare metallic nitride's N or a metal's adsorbed O (whose hop to the metal is assumed), stays instead unless it's over 0.2 eV uphill in free energy, with that H adsorbed or gone as H₂ at 0.1 Pa, and always where we lack the H's energy. The layer is then taken to be complete, unless heat removes one of its molecules, or takes one over the top of a scission on a metal (other than a β hydrogen's), within a second, which may only thin it, and the precursor then has no rate. Nor has it where a form that wouldn't last crosses such a top, or loses one of two fragments other than H, sooner than it returns to the gas. Otherwise, where no form stays the surface is taken to be clean, though a few molecules may still break there, and where only another form does, whose layer wasn't calculated, the precursor has no rate. A layer is full by our own cut-off on what a further molecule gains, and a missing molecule's site is as it was before the inhibitor came. Further bonds, cross-links and reactions of a molecule's leftover ligands are left out, and only a few sorts of loss were searched. A form that has given off a by-product is assumed not to return, though on a hydroxylated oxide it might, by taking a neighbouring OH's proton.", "the_inhibitor's_fate": {"TiN(100)": {"r²SCAN+rVV10": ["reacts too slowly to stay", "reacts too slowly to stay", "reacts too slowly to stay"], "rev-vdW-DF2": ["reacts too slowly to stay", "reacts too slowly to stay", "reacts too slowly to stay"], "optB88-vdW": ["reacts too slowly to stay", "reacts too slowly to stay", "reacts too slowly to stay"]}, "HfO₂": {"r²SCAN+rVV10": ["stays", "stays", "thins or decomposes"], "rev-vdW-DF2": ["stays", "stays", "thins or decomposes"], "optB88-vdW": ["stays", "stays", "thins or decomposes"], "HSE06-D3(BJ)": ["stays", "stays", "thins or decomposes"], "ωB97M-V": ["stays", "stays", "stays"]}}, "log10_of_the_precursor's_uptake_on_TiN(100)_over_that_on_HfO₂": {"without the inhibitor": {"r²SCAN+rVV10": ["-9.3 to 0.2", "-8.1 to 0.4", "-6.7 to 0.3"], "rev-vdW-DF2": ["-11.1 to -1.1", "-8.9 to -1.0", "-7.4 to -0.9"], "optB88-vdW": ["-9.8 to -0.5", "-8.7 to -0.5", "-7.2 to -0.5"], "spread": [1.8, 1.4, 1.2]}}, "at_250_C": {"the inhibitor": "By r²SCAN+rVV10, on TiN(100) the inhibitor reacts too slowly to stay, and on HfO₂ it stays. On TiN(100) the inhibitor would react in about 10^4.5 s, so a longer dose or a slightly lower barrier would leave some of it. On HfO₂ heat removes a better-held molecule of the layer in about 10^3 s (C₃H₉OSi* + H* → C₃H₁₀OSi, +2.3 eV). What that leaves can differ from the calculated gap. On HfO₂ H₂O removes a better-held molecule of the layer in about 10^-1 s (C₃H₉OSi* + H₂O → C₃H₁₀OSi + OH*, +0.5 eV). What that leaves can differ from the calculated gap. On HfO₂ one more molecule would still lower the free energy, by about 0.8 eV, so a real layer is probably denser, and may block better.", "without the inhibitor": "By r²SCAN+rVV10, on TiN(100) the precursor is taken up by reacting (ZnEt₂ → C₄H₉Zn* + H*, by C–H scission, on the face's metal atoms), at about 10^-5 s⁻¹, or at very roughly 10^4 s⁻¹ if the product of another path (ZnEt₂ → ZnEt* + Et*), which can fall back, is used up at once. On TiN(100) that holds only if the H that it loses doesn't return. On HfO₂ the precursor is taken up by reacting (O–H* + ZnEt₂ → O–ZnEt* + C₂H₆), at about 10^3 s⁻¹. Its calculated uptake is left undecided between the two by r²SCAN+rVV10 and optB88-vdW, but at least tenfold faster on HfO₂ by rev-vdW-DF2."}}, "run_times": {"about": "Measured hours of all the calculations that this pair draws on, most of which other records share. A card is a GPU.", "programs": ["dft", "dft", "PET-MAD-S 1.6.0", "simple-dftd3 1.7"], "r²SCAN+rVV10": {"core_hours": 1290.01}, "rev-vdW-DF2": {"core_hours": 110.82}, "optB88-vdW": {"core_hours": 120.82}, "HSE06-D3(BJ)": {"core_hours": 92.03, "card_hours": 0.21}, "ωB97M-V": {"core_hours": 378.02, "card_hours": 0.47}, "searches, and other runs": {"core_hours": 562.89, "card_hours": 0.26}}}